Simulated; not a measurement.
{"formula": "PdCu4Ga", "space_group": "P-3m1", "property": "orbital make-up of the electronic states", "method": {"name": "r²SCAN, with Löwdin's projections of the states", "program": "our DFT code", "known_error": "In our tests on 61 crystals, our DFT code and VASP agreed within 0.05 eV on a centre and 1 point on a share nine times in ten, but another choice of orbitals often changes a share by 10 to 60% of itself, and typically moves a centre by 0.1 eV, or by 0.3 for an early metal's d and 0.7 for a metal's p."}, "notes": ["Our DFT code projects the states on free atoms' orbitals, made orthogonal by Löwdin's method, and our own script averages over energy, so counts and shares are approximate.", "A shell's centre is the mean energy of the middle 80% of its filled states, over all its element's atoms, and its marks are the means around their 10% and 90% points. Its count includes its share of the bonds, so a formally empty shell has one too.", "Energies are from the Fermi level, and states are counted down to −12 eV, or −17 for Ga 4s and Ga 4p. A shell may have gaps between its marks, so its centre is a mean and needn't be a level. Weight in a distant band can pull a mark far out, and the centre too.", "Densities of states are of both spins, and are converged to about 5%, except beside narrow peaks and in dips. Those at the Fermi level are averaged over about 0.1 eV, so beside a steep edge they take in its tail.", "The rest of the states lies in shells that aren't named, such as most elements' outer s, or in no orbital, as between the atoms. Most metals' empty p shells aren't projected on, so their neighbours' counts and shares take in part of that weight."], "structure": {"cell": {"a": 4.147, "c": 5.055}, "sites": [["Pd", "1a", 0, 0, 0], ["Cu", "2d", "1/3", "2/3", 0.1909], ["Cu", "2d", "1/3", "2/3", 0.687], ["Ga", "1b", 0, 0, 0.5]], "relaxed_in": "r²SCAN", "starting_structure": "a calculated one from the Alexandria database"}, "values": {"filled_shells": {"Pd 4d": {"electrons_per_atom": 9.4, "centre_eV": -3.42, "lower_mark_eV": -5.3, "upper_mark_eV": -1.5}, "Cu 3d": {"electrons_per_atom": 9.8, "centre_eV": -3.03, "lower_mark_eV": -4.5, "upper_mark_eV": -1.9}, "Ga 4s": {"electrons_per_atom": 1.3, "centre_eV": -7.35, "lower_mark_eV": -9.7, "upper_mark_eV": -1.7}, "Ga 4p": {"electrons_per_atom": 2.8, "centre_eV": -3.95, "lower_mark_eV": -6.9, "upper_mark_eV": -0.5}}, "states_at_the_fermi_level_per_eV_per_atom": 0.32, "mean_states_per_eV_per_atom_in_ranges_from_the_fermi_level": {"−1.5 to 0 eV": 0.39, "−0.3 to 0 eV": 0.32, "0 to 0.3 eV": 0.31, "0 to 1.5 eV": 0.27}, "shares_at_the_fermi_level_percent": {"Ga 4p": 26, "Cu 3d": 25, "Pd 4d": 14, "Ga 4s": 4, "the rest": 31}, "states_at_the_fermi_level_per_eV_per_atom_of_its_element": {"Pd 4d": 0.26, "Cu 3d": 0.12, "Ga 4s": 0.084, "Ga 4p": 0.5}}, "ground_state": {"method": "r²SCAN", "program": "our DFT code", "energy_above_hull_meV_per_atom": 83, "magnetic_order": "none"}, "notes_on_the_results": {"notes": ["Within 1.5 eV of the Fermi level the density of states, per eV and atom and averaged over about 0.1 eV, is highest (0.87) at the lower end of that range. Within 1.5 eV of the Fermi level it is lowest (0.18) at the upper end of that range."]}, "run_times": {"this_property": ["Our DFT code, r²SCAN single point with density of states (6 atoms, 700 k-points, 4,212-point k-mesh for the density of states): 47 s on 4 vCPUs (Intel Xeon)."]}}